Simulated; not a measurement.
{"step": "TiI4* + H* → TiI3* + HI*", "face": "γ-TiAl(110)", "about": "Part of a network of reactions for the thermal atomic layer deposition of TiAl on itself. The slab was cut from the crystal at rev-vdW-DF2's lattice (a = 2.808, c = 4.064 Å), and is 8.4 Å thick, with its lowest 57% of atoms held and Al outermost. Its indices are those of the usual four-atom cell, whose a is √2 times that one. In rev-vdW-DF2 it had the lowest surface energy, by only 1 to 3%, of 8 endings of 5 low-index faces that aren't polar, each in its smallest cell, at chemical potentials midway between those of the film's equilibria with its two neighbouring solids. In rev-vdW-DF2's tests of this slab with Cl, CO and an adatom, a finer k-mesh than the energies' moved an energy of adsorption by up to 0.02 eV (1.3%), a wider cell (where the site was the same) by 0.02 eV (1.4%), and more held layers by 0.09 eV (6.0%), where the percentages are of those energies' mean size. The film is taken to be this form of the crystal, though it may grow in another, or be amorphous. The clean slab has no moment in rev-vdW-DF2, but r²SCAN+rVV10 has a magnetic state that is 5 meV an atom lower, which isn't used.", "method": "Plane-wave PAW DFT in our DFT code. rev-vdW-DF2 made the structures and vibrations, from starts that learned potentials proposed, and r²SCAN+rVV10, optB88-vdW and RPBE are single points on those structures. optB88-vdW is close kin to rev-vdW-DF2, so their agreement shows little, and RPBE has no dispersion, so it binds large fragments too weakly. A star marks what is adsorbed. Each fragment is alone in its cell on a clean face, where a film that grows is crowded and rough. Energies are electronic, with no zero-point energy unless they say so. The slab is Al48Ti36, with its lowest 48 atoms held, in a cell of 1.37 nm² by 27.5 Å, with a dipole correction. Its k-mesh is 2×2 shifted for structures and 3×3 for energies, which are extrapolated from a Gaussian smearing of 0.2 eV. Each energy had a search for lower electronic states. rev-vdW-DF2's also tested for a magnet, and the other methods have spin only where it found one. Reactants and products are each at their lowest found, and apart, from runs that aren't among those timed here. For a metal complex that any cycle doses, a whole silane, H2, O2, O3 and N2O, that is only among the forms in which it lands from the gas.", "search": "The learned potential PET-MAD began 36 scans and 80 guesses with the bonds half made, and refined the lowest.", "known_errors": ["Against 9 binding energies of H, O and small molecules on Ru, Rh and Ir, derived from measurements, the mean absolute error was 0.33 eV (29% of the mean size) in rev-vdW-DF2, 0.49 (43%) in r²SCAN+rVV10, 0.33 (29%) in optB88-vdW and 0.29 (25%) in RPBE. In rev-vdW-DF2, all of them were too strong. RPBE's error is mostly that of NH₃ and two alkanes, which it binds too weakly or not at all. In rev-vdW-DF2, 7 differences between them of over 0.2 eV (0.61 on average) were 25% off, and 100% had the right sign. So rev-vdW-DF2 missed our pass mark (0.2 eV and 25%, with differences under 50% off and 85% right in sign). Trends between faces are barely tested. No measured case had a halogen, a precursor or a large ligand, or was on Mo or a compound.", "In all 26 whole reactions that were checked against tabulated enthalpies (of metal halides, carbonyls and RuO₄), all four methods put the way from the gaseous precursor to the film too far uphill, by a mean 1.6 to 1.9 eV a molecule (47% to 57% of the mean size). Their spread doesn't show this error, and how it's shared among the steps is unknown.", "A random 162 steps were searched again on PET-MAD alone, about three times as hard and from another seed. In rev-vdW-DF2 its top was over 0.1 eV lower (about 14% of a typical barrier) in 24, and that much higher in 11. Only 10 of the lower ones were converged saddles that lead to the products, and those were at most 0.5 eV lower.", "As a test of the program alone, VASP made r²SCAN+rVV10 single points on the same structures for 1099 steps of smaller fragments without spin. Its barriers differed from our DFT code's by a mean 0.004 eV (0.6% of their mean size), and by at most 0.03."], "outcome": "Its barrier is unknown, which doesn't show that the step is slow. The search with the potential found no path from these reactants to these products.", "reaction_energy_eV": {"rev-vdW-DF2": 0.27, "r²SCAN+rVV10": 0.26, "optB88-vdW": 0.41, "RPBE": 0.5, "range": "0.24 eV, 67% of their mean size (0.15 eV without RPBE)", "signs": "agree"}, "notes": ["TiI4* is taken as it lands from the gas, with no full bond from its Ti to the slab. A form with one may be much lower, and may be the one in which it lands on another face."], "doubts": ["Some of these results are doubtful; see the notes after them."], "notes_on_the_results": {"doubts": ["TiI4* has a moment, but r²SCAN+rVV10 would make the whole slab a magnet. So that method ran without spin, and its energy includes rev-vdW-DF2's change with spin, of -0.06 eV.", "TiI4* has a moment in RPBE that differs from rev-vdW-DF2's by over 2 μB, so that energy may include the slab's own magnetism."]}, "run_times": ["a search for a fragment's poses with the learned potential PET-MAD (89 atoms): 401 s on 16 vCPUs (AMD EPYC).", "a search for a step's saddles with the learned potential PET-MAD (90 atoms): 1,575 s on 16 vCPUs (AMD EPYC)."]}